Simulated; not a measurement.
{"formula": "HfZrCN", "space_group": "R3m", "property": "surface energy and work function", "of": {"face": "(0 0 0 1)", "terminations": ["half a plane of N, with Hf at 1.32 Å beneath it as cut", "half a plane of N, with Zr at 1.38 Å beneath it as cut"]}, "method": {"name": "r²SCAN on a slab", "program": "dft", "known_error": "In our r²SCAN tests, work functions were 0.2 eV too low on average and up to 0.7 (37 faces of 16 crystals), and five elements' mean surface energies within 21% of measurement; compounds' are untested."}, "notes": ["The surface stress is rough: in our test on one face of a metal, it went from 0.8 to 1.9 N/m with the mesh and the thickness.", "The cut leaves half of one plane on each side, and a face that ends in a whole plane can have very different values.", "The cut breaks 32.5 Hf–Zr (3.30 Å), 16.3 Hf–N (2.30 Å) and 16.3 Zr–N (2.34 Å) bonds per nm², for the two new faces together.", "The slab's two sides differ, so its energy and stress are their means, and any pair of numbers is in the order of the terminations.", "The slab is bare and stoichiometric. A learned potential (PET-OMat) chose its cut and starting positions, from which r²SCAN relaxed it, with its middle held. A reconstruction may have been missed, and no other thickness was tried.", "The values leave out spin–orbit coupling."], "structure": {"cell": {"a": 3.264, "c": 16.015}, "sites": [["Hf", "3a", 0, 0, 0], ["Zr", "3a", 0, 0, 0.4977], ["C", "3a", 0, 0, 0.7473], ["N", "3a", 0, 0, 0.2506]], "relaxed_in": "r²SCAN", "starting_structure": "a calculated one from the Materials Project", "slab": {"atoms": 24, "thickness_A": 16.0, "surface_cell": {"a": 3.26, "b": 5.65, "gamma": 90.0}}}, "values": {"mean_surface_energy_J_per_m2": 2.84, "work_function_eV": [5.03, 4.79], "mean_tensile_surface_stress_averaged_over_directions_N_per_m": -1.3, "outer_atoms_move_out_from_slab_middle_A": [{"N": -0.3}, {"N": -0.35}]}, "ground_state": {"method": "r²SCAN", "program": "dft", "energy_above_hull_meV_per_atom": 8, "magnetic_order": "none"}, "notes_on_the_results": {"notes": ["Another cut of this face gives 3.54 J/m², as the mean of its two sides."]}, "run_times": {"this_property": ["The learned potential PET-OMat, first guess at the structure, which DFT may not use (4 atoms): 7 s on 4 vCPUs (Intel Xeon).", "The learned potential PET-OMat, screening and relaxations of candidate slabs, 3 runs (at most 112 atoms): from 19 s (1 face) to 2.4 min (13 faces) on 16 vCPUs, summing to 3.1 min.", "r²SCAN relaxation in a fixed cell (28 atoms, 72 k-points, cell with vacuum, 6 steps): 4.4 min on 4 vCPUs (Intel Xeon Platinum 8488C).", "r²SCAN relaxation in a fixed cell, 5 runs (cell with vacuum): from 14 s (12 atoms, 144 k-points, 5 steps) to 5.2 min (48 atoms, 42 k-points, 6 steps) on 16 vCPUs, summing to 8.4 min.", "r²SCAN single point, 7 runs: from 26 s (8 atoms, 2,160 k-points) to 3.8 min (48 atoms, 90 k-points, cell with vacuum) on 16 vCPUs, summing to 12 min.", "r²SCAN single point, 4 runs: from 41 s (4 atoms, 3,757 k-points) to 2.6 min (4 atoms, 4,080 k-points) on 4 vCPUs, summing to 6.6 min.", "Together these used 7.0 vCPU-hours.", "These runs were for 6 cuts of its faces together."]}}